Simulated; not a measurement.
{"step": "Al(CH3)ClF* → AlClF* + CH3*", "face": "Al₃Ti(110)", "about": "Part of a network of reactions for the thermal atomic layer deposition of Al3Ti on itself. The slab was cut from the crystal at rev-vdW-DF2's lattice (a = 3.833, c = 8.610 Å), and is 8.1 Å thick, with its lowest 57% of atoms held and Al outermost. In rev-vdW-DF2 it had the lowest surface energy of 23 endings of 9 low-index faces that aren't polar, each in its smallest cell, at chemical potentials midway between those of the film's equilibria with its two neighbouring solids. In rev-vdW-DF2's tests of this slab with Cl, CO and an adatom, a finer k-mesh than the energies' moved an energy of adsorption by up to 0.03 eV (1.9%), a wider cell (where the site was the same) by 0.007 eV (0.5%), and more held layers by 0.07 eV (4.5%), where the percentages are of those energies' mean size.", "method": "Plane-wave PAW DFT in our DFT code. rev-vdW-DF2 made the structures and vibrations, from starts that learned potentials proposed, and r²SCAN+rVV10, optB88-vdW and RPBE are single points on those structures. optB88-vdW is close kin to rev-vdW-DF2, so their agreement shows little, and RPBE has no dispersion, so it binds large fragments too weakly. A star marks what is adsorbed. Each fragment is alone in its cell on a clean face, where a film that grows is crowded and rough. Energies are electronic, with no zero-point energy unless they say so. The slab is Al66Ti18, with its lowest 48 atoms held, in a cell of 1.40 nm² by 25 Å, with a dipole correction. Its k-mesh is 2×2 shifted for structures and 3×3 shifted for energies, which are extrapolated from a Gaussian smearing of 0.2 eV. Each energy had a search for lower electronic states. rev-vdW-DF2's also tested for a magnet, and the other methods have spin only where it found one. Wavenumbers are with the slab held still, so by the reduced mass the stretch of a bond to one of its atoms is too low, by up to about half where that atom is much the lighter. Reactants and products are each at their lowest found, and apart, from runs that aren't among those timed here. Free molecules and solids were relaxed in rev-vdW-DF2 too, in cells and meshes of their own, and each method has one cutoff for them and the slab. Atoms count as bonded within 1.22 times the sum of their covalent radii plus 0.1 Å, and hollows of different stacking aren't told apart.", "search": "The learned potential PET-MAD began 18 scans and 40 guesses with the bonds half made, and refined the lowest, which it also tried at 24 other places. Another learned potential climbed from 32 copies of the lowest tops. DFT tried 4 of the lowest paths, and a lower one may exist. Moves between sites and conformers are taken to be faster than the step. One calculator jumped between all these structures, which is the likely cause of any warning on its trajectory's energy.", "known_errors": ["Against 15 barriers of small molecules on Ru, Rh, Ir and NiAl, derived from measurements (three are those of functionals that match molecular beams, one of them RPBE), the mean absolute error was 0.41 eV (46% of the mean size) in rev-vdW-DF2, 0.50 (55%) in r²SCAN+rVV10, 0.35 (39%) in optB88-vdW and 0.16 (18%) in RPBE. On average rev-vdW-DF2 put the 7 from the gas 0.56 eV (77%) too low, the 5 splittings on the surface 0.29 eV (31%) too low and the 3 recombinations 0.28 eV (22%) too high. In rev-vdW-DF2, 29 differences between them of over 0.2 eV (0.87 on average) were 58% off, and 86% had the right sign. So rev-vdW-DF2 missed our pass mark (0.2 eV and 25%, with differences under 50% off and 85% right in sign). RPBE met it. Trends between faces are barely tested. No measured case had a halogen, a precursor or a large ligand, or was on Mo or a silicide.", "In all 26 whole reactions that were checked against tabulated enthalpies (of metal halides, carbonyls and RuO₄), all four methods put the way from the gaseous precursor to the film too far uphill, by a mean 1.6 to 1.9 eV a molecule (47% to 57% of the mean size). Their spread doesn't show this error, and how it's shared among the steps is unknown.", "A random 162 steps were searched again on PET-MAD alone, about three times as hard and from another seed. In rev-vdW-DF2 its top was over 0.1 eV lower (about 14% of a typical barrier) in 24, and that much higher in 11. Only 10 of the lower ones were converged saddles that lead to the products, and those were at most 0.5 eV lower.", "As a test of the program alone, VASP made r²SCAN+rVV10 single points on the same structures for 1099 steps of smaller fragments without spin. Its barriers differed from our DFT code's by a mean 0.004 eV (0.6% of their mean size), and by at most 0.03."], "outcome": "The top is a saddle that was converged on DFT's forces, with a negative curvature along its mode. DFT relaxations from its two sides gave the structures before and after it. Those could stop at 0.05 eV/Å, so either may be a shelf and no true minimum.", "top_above_the_reactants_eV": {"rev-vdW-DF2": 0.4, "r²SCAN+rVV10": 0.4, "optB88-vdW": 0.41, "RPBE": 0.41, "range": "0.01 eV, 2% of their mean size (0.01 eV without RPBE)"}, "top_above_the_free_molecule_eV": {"rev-vdW-DF2": -1.41, "r²SCAN+rVV10": -1.59, "optB88-vdW": -1.4, "RPBE": -0.65, "range": "0.94 eV, 74% of their mean size (0.19 eV without RPBE)", "signs": "agree"}, "reaction_energy_eV": {"rev-vdW-DF2": 0.45, "r²SCAN+rVV10": 0.5, "optB88-vdW": 0.44, "RPBE": 0.34, "range": "0.16 eV, 37% of their mean size (0.06 eV without RPBE)", "signs": "agree"}, "rates": {"about": "By transition-state theory, at kT/h over the highest in free energy of the top and the two sides, with no tunnelling, diffusion or count of equivalent paths. Where two fragments meet, a constant is per site, and is to be multiplied by both coverages. The adsorbate's atoms vibrate harmonically on a rigid slab, with imaginary modes and those under 50 cm⁻¹ raised to that, which understates the entropy of what is loosely bound.", "°C": [200, 300, 400], "forward": {"rev-vdW-DF2_zero_point_change_to_the_top_eV": -0.01, "rev-vdW-DF2_prefactor_over_the_top_at_300_°C_per_s": "1.7e+12", "log10_rate_constant_per_s": {"rev-vdW-DF2": [8.1, 8.8, 9.3], "r²SCAN+rVV10": [8.1, 8.8, 9.3], "optB88-vdW": [8.0, 8.7, 9.3], "RPBE": [8.0, 8.7, 9.2], "range": [0.1, 0.1, 0.1], "range_without_RPBE": [0.1, 0.1, 0.0]}}, "backward": {"rev-vdW-DF2_zero_point_change_to_the_top_eV": 0.0, "rev-vdW-DF2_prefactor_over_the_top_at_300_°C_per_s": "3.8e+11", "log10_rate_constant_per_s": {"rev-vdW-DF2": [12.1, 12.0, 11.9], "r²SCAN+rVV10": [12.6, 12.5, 12.3], "optB88-vdW": [11.9, 11.9, 11.8], "RPBE": [10.8, 11.0, 11.0], "range": [1.8, 1.5, 1.3], "range_without_RPBE": [0.7, 0.6, 0.5]}}, "from_the_gas": {"about": "Of an ideal gas that is trapped at every collision, and then either leaves or takes this step, on 15 sites a nm².", "collisions_per_site_and_s_at_10_Pa": [8200.0, 7500.0, 6900.0], "log10_chance_per_collision": {"rev-vdW-DF2": [0.0, 0.0, 0.0], "r²SCAN+rVV10": [0.0, 0.0, 0.0], "optB88-vdW": [0.0, 0.0, 0.0], "RPBE": [0.0, -0.2, -0.7], "range": [0.0, 0.2, 0.7], "range_without_RPBE": [0.0, 0.0, 0.0]}}}, "in_rev-vdW-DF2": {"apart": {"Al(CH3)ClF*": "Al to 4 Al and 1 Ti; Cl to 1 Al; F to 1 Al", "AlClF*": "Al to 4 Al and 1 Ti; F to 1 Al", "CH3*": "C to 1 Al"}, "along_the_path": {"before": {"eV_against_the_top_on_the_structures_mesh": -0.02, "parting_Al1–C2_Å": 2.24, "bonded": "Al to 4 Al and 1 Ti; C to 1 Al; F to 1 Al"}, "top": {"eV_against_the_top_on_the_structures_mesh": 0.0, "parting_Al1–C2_Å": 2.69, "bonded": "Al to 4 Al and 1 Ti; C to 1 Al; F to 1 Al"}, "after": {"eV_against_the_top_on_the_structures_mesh": -0.01, "parting_Al1–C2_Å": 3.05, "bonded": "Al to 4 Al and 1 Ti; C to 1 Al; F to 1 Al"}}, "at_the_top": {"bonds_to_the_slab_Å": {"Al1–Ti(s)": [2.64], "Al1–Al(s)": [2.79, 2.8, 2.92, 2.96], "C2–Al(s)": [2.06], "F7–Al(s)": [1.93]}, "own_bonds_Å": {"C2–H3": 1.1, "C2–H4": 1.11, "C2–H5": 1.1, "Al1–Cl6": 2.15, "Al1–F7": 1.85}, "bader_charge_e": -1.35, "bader_charges_e": {"Al1": 1.17, "C2": -0.76, "H3": 0.01, "H4": -0.01, "H5": 0.02, "Cl6": -0.81, "F7": -0.97}, "work_function_eV": {"clean": 4.3, "with_it": 4.66}, "d_band_centre_of_the_bonded_atoms_when_clean_eV": 1.23, "largest_move_of_a_slab_atom_Å": 0.27, "wavenumbers_cm-1": "51i 55 68 105 128 147 153 200 208 295 418 461 487 585 619 1190 1372 1408 2903 2955 3002", "structure_Å": "Al1 0.00 0.00 1.34; C2 -1.42 -2.06 2.32; H3 -2.33 -2.64 2.56; H4 -1.56 -1.10 2.86; H5 -0.57 -2.58 2.79; Cl6 1.34 -0.19 3.00; F7 -1.18 1.32 1.87; Ti(s) 0.07 -0.04 -1.30; Al(s) -1.35 -2.19 0.27; Al(s) 1.43 2.11 -0.08; Al(s) 1.44 -2.18 -0.07; Al(s) -1.37 2.11 0.12"}}, "notes": ["No barrier was sought between the gas and its adsorbed state.", "In rev-vdW-DF2, r²SCAN+rVV10, optB88-vdW the top lies below the reactants or the products, so the barrier is only the rise to the higher of those."], "run_times": ["a search for a fragment's poses with the learned potential PET-MAD (91 atoms): 459 s on 16 vCPUs (AMD EPYC).", "a search for a step's saddles with the learned potential PET-MAD (91 atoms): 603 s on 16 vCPUs (AMD EPYC).", "rev-vdW-DF2 search for a saddle and its ends in our DFT code, with the learned potential PET-MAD choosing the steps, 2 runs (91 atoms): 202 to 2,288 s each on 16 vCPUs (AMD EPYC, Intel Xeon).", "rev-vdW-DF2 relaxation of a slab in our DFT code (84 atoms): 22 s on 16 vCPUs (AMD EPYC).", "rev-vdW-DF2 single point on a slab in our DFT code, with a search for lower electronic states, 3 runs (84 to 91 atoms): 16 to 228 s each on 16 vCPUs (AMD EPYC).", "r²SCAN+rVV10 single point on a slab in our DFT code, with a search for lower electronic states, 2 runs (84 to 91 atoms): 87 to 393 s each on 16 vCPUs (AMD EPYC, Intel Xeon).", "optB88-vdW single point on a slab in our DFT code, with a search for lower electronic states, 2 runs (84 to 91 atoms): 23 to 43 s each on 16 vCPUs (AMD EPYC).", "RPBE single point on a slab in our DFT code, with a search for lower electronic states, 2 runs (84 to 91 atoms): 21 to 30 s each on 16 vCPUs (AMD EPYC).", "searches for saddles and their ends with a learned potential, and not DFT (91 atoms): 52 s on one shared H100.", "rev-vdW-DF2 force constants of an adsorbate by finite differences in our DFT code, 2 runs (91 atoms): 217 to 699 s each on 16 vCPUs (AMD EPYC, Intel Xeon)."]}